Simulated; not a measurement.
{"series": "recombinative desorption, as the crystal changes (reaction: H* + H* → H₂(g); face: (001)-2×1; cover of the other sites: H; site: two neighbouring top atoms that aren't dimerised; strain: strained by +1.5% in its plane)", "what_changes": "the crystal", "about": "These values are gathered from the members' own records, and the series may have further members that aren't given here. A pair of members is compared in the methods that have both. The methods disagree on it if two put it in opposite orders, each by more than any stated margin, and it's otherwise too close to tell if one is within that margin. Signs are counted likewise. A percentage is null where the mean size is within the margin. Agreement between methods doesn't show that they're right.", "quantities": [{"quantity": "the barrier from the lowest earlier minimum on the surface to the saddle, in eV", "methods_and_checks": ["Plane-wave PAW DFT on slabs in the DFT code, with no zero-point terms. A learned potential proposed the structures, r²SCAN+rVV10 converged them, and any other method is a single point on those. This sort of step missed our check against measurements. Against 6 measured barriers to the desorption of H₂ from Si, Ge and diamond, and of HCl and HBr from Ge, with zero-point terms added and the lowest of our mechanisms for each, r²SCAN+rVV10 was off by 0.33 eV on average (15% of their mean size), and too high in 4. On the same structures the error was 0.34 eV (15%) in HSE06-D3(BJ), 0.43 eV (19%) in rev-vdW-DF2, 0.49 eV (21%) in RPBE. Of 8 differences over 0.3 eV between those cases, r²SCAN+rVV10 had the right sign in 8, and was off by 0.63 eV (39%) on average. Most of the references rest on desorption peaks with an assumed prefactor, and are uncertain by about 15%. The largest misses, on diamond, are each for one mechanism. RPBE has no dispersion term, so can put a state that dispersion binds, as it does a large adsorbed molecule, far too high. The methods' agreement is therefore also counted without it. A value “on a cluster” is a hybrid's on the slab, corrected to the named method on a cluster that is cut from it, and so isn't independent of that hybrid's."], "members": [{"member": "Ge, with one atom from each of two neighbouring top atoms that aren't dimerised (GeH–H and GeH–H)", "r²SCAN+rVV10": 2.05, "HSE06-D3(BJ)": 2.09, "rev-vdW-DF2": 1.8, "RPBE": 1.82}, {"member": "Si, with one atom from each of two neighbouring top atoms that aren't dimerised (SiH–H and SiH–H)", "r²SCAN+rVV10": 2.7, "HSE06-D3(BJ)": 2.69, "rev-vdW-DF2": 2.64, "RPBE": 2.6, "ωB97M-V": 3.13}], "agreement": {"margin": 0.03, "all methods but RPBE": {"on_each_member's_sign": {"agree": 2, "disagree": 0}, "on_each_pair's_order": {"agree": 1, "disagree": 0}}, "all methods": {"on_each_member's_sign": {"agree": 2, "disagree": 0}, "on_each_pair's_order": {"agree": 1, "disagree": 0}}, "HSE06-D3(BJ) against r²SCAN+rVV10": {"on_each_member's_sign": {"agree": 2, "disagree": 0}, "on_each_pair's_order": {"agree": 1, "disagree": 0}, "mean_difference": 0.015, "mean_absolute_difference_as_percent_of_the_mean_size": 1.1, "mean_absolute_difference_in_changes_between_members_as_percent_of_their_mean_size": 7.7}, "rev-vdW-DF2 against r²SCAN+rVV10": {"on_each_member's_sign": {"agree": 2, "disagree": 0}, "on_each_pair's_order": {"agree": 1, "disagree": 0}, "mean_difference": -0.155, "mean_absolute_difference_as_percent_of_the_mean_size": 6.5, "mean_absolute_difference_in_changes_between_members_as_percent_of_their_mean_size": 29.2}, "RPBE against r²SCAN+rVV10": {"on_each_member's_sign": {"agree": 2, "disagree": 0}, "on_each_pair's_order": {"agree": 1, "disagree": 0}, "mean_difference": -0.165, "mean_absolute_difference_as_percent_of_the_mean_size": 6.9, "mean_absolute_difference_in_changes_between_members_as_percent_of_their_mean_size": 20.0}}}, {"quantity": "the largest rise on the whole way from the reactants to the products, any desorption included, in eV", "methods_and_checks": ["Plane-wave PAW DFT on slabs in the DFT code, with no zero-point terms. A learned potential proposed the structures, r²SCAN+rVV10 converged them, and any other method is a single point on those. This sort of step missed our check against measurements. Against 6 measured barriers to the desorption of H₂ from Si, Ge and diamond, and of HCl and HBr from Ge, with zero-point terms added and the lowest of our mechanisms for each, r²SCAN+rVV10 was off by 0.33 eV on average (15% of their mean size), and too high in 4. On the same structures the error was 0.34 eV (15%) in HSE06-D3(BJ), 0.43 eV (19%) in rev-vdW-DF2, 0.49 eV (21%) in RPBE. Of 8 differences over 0.3 eV between those cases, r²SCAN+rVV10 had the right sign in 8, and was off by 0.63 eV (39%) on average. Most of the references rest on desorption peaks with an assumed prefactor, and are uncertain by about 15%. The largest misses, on diamond, are each for one mechanism. RPBE has no dispersion term, so can put a state that dispersion binds, as it does a large adsorbed molecule, far too high. The methods' agreement is therefore also counted without it. A value “on a cluster” is a hybrid's on the slab, corrected to the named method on a cluster that is cut from it, and so isn't independent of that hybrid's."], "members": [{"member": "Ge, with one atom from each of two neighbouring top atoms that aren't dimerised (GeH–H and GeH–H)", "r²SCAN+rVV10": 2.05, "HSE06-D3(BJ)": 2.09, "rev-vdW-DF2": 1.8, "RPBE": 1.82}, {"member": "Si, with one atom from each of two neighbouring top atoms that aren't dimerised (SiH–H and SiH–H)", "r²SCAN+rVV10": 2.7, "HSE06-D3(BJ)": 2.69, "rev-vdW-DF2": 2.64, "RPBE": 2.6, "ωB97M-V": 3.13}], "agreement": {"margin": 0.03, "all methods but RPBE": {"on_each_member's_sign": {"agree": 2, "disagree": 0}, "on_each_pair's_order": {"agree": 1, "disagree": 0}}, "all methods": {"on_each_member's_sign": {"agree": 2, "disagree": 0}, "on_each_pair's_order": {"agree": 1, "disagree": 0}}, "HSE06-D3(BJ) against r²SCAN+rVV10": {"on_each_member's_sign": {"agree": 2, "disagree": 0}, "on_each_pair's_order": {"agree": 1, "disagree": 0}, "mean_difference": 0.015, "mean_absolute_difference_as_percent_of_the_mean_size": 1.1, "mean_absolute_difference_in_changes_between_members_as_percent_of_their_mean_size": 7.7}, "rev-vdW-DF2 against r²SCAN+rVV10": {"on_each_member's_sign": {"agree": 2, "disagree": 0}, "on_each_pair's_order": {"agree": 1, "disagree": 0}, "mean_difference": -0.155, "mean_absolute_difference_as_percent_of_the_mean_size": 6.5, "mean_absolute_difference_in_changes_between_members_as_percent_of_their_mean_size": 29.2}, "RPBE against r²SCAN+rVV10": {"on_each_member's_sign": {"agree": 2, "disagree": 0}, "on_each_pair's_order": {"agree": 1, "disagree": 0}, "mean_difference": -0.165, "mean_absolute_difference_as_percent_of_the_mean_size": 6.9, "mean_absolute_difference_in_changes_between_members_as_percent_of_their_mean_size": 20.0}}}, {"quantity": "the reaction energy, in eV", "methods_and_checks": ["Plane-wave PAW DFT on slabs in the DFT code, with no zero-point terms. A learned potential proposed the structures, r²SCAN+rVV10 converged them, and any other method is a single point on those. This sort of step missed our check against measurements. Against 6 measured barriers to the desorption of H₂ from Si, Ge and diamond, and of HCl and HBr from Ge, with zero-point terms added and the lowest of our mechanisms for each, r²SCAN+rVV10 was off by 0.33 eV on average (15% of their mean size), and too high in 4. On the same structures the error was 0.34 eV (15%) in HSE06-D3(BJ), 0.43 eV (19%) in rev-vdW-DF2, 0.49 eV (21%) in RPBE. Of 8 differences over 0.3 eV between those cases, r²SCAN+rVV10 had the right sign in 8, and was off by 0.63 eV (39%) on average. Most of the references rest on desorption peaks with an assumed prefactor, and are uncertain by about 15%. The largest misses, on diamond, are each for one mechanism. RPBE has no dispersion term, so can put a state that dispersion binds, as it does a large adsorbed molecule, far too high. The methods' agreement is therefore also counted without it. A value “on a cluster” is a hybrid's on the slab, corrected to the named method on a cluster that is cut from it, and so isn't independent of that hybrid's."], "members": [{"member": "Ge, with one atom from each of two neighbouring top atoms that aren't dimerised (GeH–H and GeH–H)", "r²SCAN+rVV10": -0.01, "HSE06-D3(BJ)": 0.03, "rev-vdW-DF2": -0.11, "RPBE": -0.27, "ωB97M-V on a cluster": 0.08}, {"member": "Si, with one atom from each of two neighbouring top atoms that aren't dimerised (SiH–H and SiH–H)", "r²SCAN+rVV10": 0.24, "CCSD(T) on a cluster": 0.3, "HSE06-D3(BJ)": 0.25, "rev-vdW-DF2": 0.19, "RPBE": -0.05, "ωB97M-V": 0.36}], "agreement": {"margin": 0.03, "all methods but RPBE and ωB97M-V on a cluster and CCSD(T) on a cluster": {"on_each_member's_sign": {"agree": 1, "disagree": 0, "too_close_to_tell": 1}, "on_each_pair's_order": {"agree": 1, "disagree": 0}}, "all methods": {"on_each_member's_sign": {"agree": 0, "disagree": 2}, "on_each_pair's_order": {"agree": 1, "disagree": 0}}, "HSE06-D3(BJ) against r²SCAN+rVV10": {"on_each_member's_sign": {"agree": 1, "disagree": 0, "too_close_to_tell": 1}, "on_each_pair's_order": {"agree": 1, "disagree": 0}, "mean_difference": 0.025, "mean_absolute_difference_as_percent_of_the_mean_size": 20.0, "mean_absolute_difference_in_changes_between_members_as_percent_of_their_mean_size": 12.0}, "rev-vdW-DF2 against r²SCAN+rVV10": {"on_each_member's_sign": {"agree": 1, "disagree": 0, "too_close_to_tell": 1}, "on_each_pair's_order": {"agree": 1, "disagree": 0}, "mean_difference": -0.075, "mean_absolute_difference_as_percent_of_the_mean_size": 60.0, "mean_absolute_difference_in_changes_between_members_as_percent_of_their_mean_size": 20.0}, "RPBE against r²SCAN+rVV10": {"on_each_member's_sign": {"agree": 0, "disagree": 1, "too_close_to_tell": 1}, "on_each_pair's_order": {"agree": 1, "disagree": 0}, "mean_difference": -0.275, "mean_absolute_difference_as_percent_of_the_mean_size": 220.0, "mean_absolute_difference_in_changes_between_members_as_percent_of_their_mean_size": 12.0}}}]}